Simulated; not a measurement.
{"material": "anatase TiO₂ with 2 In for Ti and 1 O vacancy in 16 formula units, in the lowest arrangement found, stress-free", "wanted": "its permittivity, soft modes and gap, as a capacitor's dielectric", "series": ["anatase TiO₂ with 2 M for Ti and 1 O vacancy in 16 formula units, in the lowest arrangement found, stress-free: M changes", "anatase TiO₂ with n times 2 In for Ti and 1 O vacancy, in the lowest arrangement found, stress-free: the share changes", "anatase TiO₂ with 2 In for Ti in 16 formula units, made neutral, in the lowest arrangement found, stress-free: what makes it neutral changes"], "method": "Plane-wave PAW DFT in VASP 6.6.1 (a patched build, r10), at 0 K and without spin, in a neutral periodic cell, Ti₁₄In₂O₃₁. It has a cutoff of 600 eV, mostly the GW potentials, a correction for Pulay stress, and 4 k-points, moved a quarter of a step off Γ. The learned potential PET-MAD relaxed all 49 distinct arrangements of the added and missing atoms. It then searched for distortions from 222 shaken starts, and PBEsol relaxed its lowest 3 minima and went on from the lowest. The arrangements had two searches, of which the second and longer favoured symmetric ones, and replaced the first only if PBEsol put it 3 meV per formula unit lower. Each functional relaxed the atoms and the lattice itself, and went on downhill wherever a vibration at Γ was unstable, alone or with a strain, whose stiffness was taken from the learned potential. So only distortions with this cell's period were tried. Force constants are by central differences: along all 138 directions in PBEsol, and along the soft and polar ones (25 in r²SCAN+rVV10 and 27 in the LDA) in the others, with PBEsol's between the rest. Optical permittivities and Born charges are by perturbation theory, which VASP doesn't have for meta-GGAs. So each permittivity that is labelled r²SCAN+rVV10 has that functional's structure and forces, but PBEsol's optical part and Born charges on that structure. For fields of 1 MV/cm, the atoms are relaxed at fixed strain under the field's forces on their zero-field Born charges, with the symmetry that the field leaves. Gaps are on a finer mesh through Γ. A hybrid's is for the r²SCAN+rVV10 structure, as PBEsol's gap there plus the hybrid's change from it on a coarse mesh. The dielectric-dependent hybrid is PBE0 with its share of exact exchange set to 1 over PBEsol's mean optical permittivity there.", "definitions": "Permittivities are relative and at fixed strain, for one domain with classical ions at 0 K, and have no part from moving walls, hopping defects or carriers. a, b and c are the conventional axes of the ideal anatase structure, as this cell deforms them. Where it shears them, values along a, b and c are along the three perpendicular directions that lie nearest to them. A mean is a third of the trace. A numerical range is for every force constant being 0.1 eV/Å² stiffer or softer, and a permittivity is given as over a value where a direction that carries a dipole is too flat to resolve. The permittivity between two fields is the change in electric displacement over the change in field, each applied to the relaxed cell. An axis's soft mode is the lowest transverse vibration that gives at least a tenth of the ions' permittivity along it, or else the one that gives most. Where several give about a tenth, a slight change in the forces can change which that is. A negative frequency is an imaginary one. A polar distortion is one that allows a polarisation which the ions on their ideal sites wouldn't, and may be only a dopant's off-centring. Shifts are from the nearest ideal sites, less the anions' mean shift. Their polarisation has no part from the electrons, and includes that of the atoms that move around a dopant or vacancy, which isn't ferroelectricity. Space groups hold within 0.012 Å, and coordinations are Hoppe's effective ones. A cell's framework is the bonds of the cations on Ti's sites, up to 1.3 times each one's mean length. The cell counts as its phase while it keeps most of the ideal framework's bonds, gains few others, and keeps roughly its shape, so it may be tilted, distorted, or rebuilt around a dopant.", "known_errors": ["Against measurements, where the first method is judged by marks that were set beforehand. In these checks alone, a cell with any polar distortion counts as having a 1/ε of 0, since none of the measured crystals is ferroelectric.", "1/ε of rutile, anatase, SnO₂ and GeO₂ at room temperature, in r²SCAN+rVV10, PBEsol and the LDA: 7 values are off by a mean 27%, 31% and 21%, or with signs −23%, −31% and −19% (mark 20%). That misses.", "1/ε of rutile, titanates and BaZrO₃ under 50 K, in r²SCAN+rVV10, PBEsol and the LDA: 6 values are off by a mean 32%, 49% and 31%, or with signs −27%, −49% and −2.7% (mark 20%). That misses.", "1/ε between undoped oxides or their axes, in r²SCAN+rVV10, PBEsol and the LDA: 20 changes are off by 23%, 24% and 26% of their mean size (mark 50%); the sign is right in 20, 20 and 20 of 20 (mark 80%). That passes. Scored again afterwards, with each polar cell's own permittivity: 20 changes are off by 24%, 26% and 26% of their mean size; the sign is right in 20, 19 and 20 of 20.", "1/ε with doping or alloying, in rutile, perovskites and MgO, where Al in rutile has only a sign, in r²SCAN+rVV10, PBEsol and the LDA: 7 changes are off by 132%, 122% and 136% of their mean size (mark 50%); the sign is right in 8, 5 and 7 of 10 (mark 80%). That misses. Scored again afterwards, with each polar cell's own permittivity: 7 changes are off by 62%, 72% and 63% of their mean size; the sign is right in 8, 6 and 7 of 10.", "SrTiO₃'s permittivity between ±1 MV/cm at room temperature, from a fit that is probably extrapolated, and which of two directions in rutile a field lowers more, in r²SCAN+rVV10, PBEsol and the LDA: 1 value is off by 39%, 54% and 17%, or with signs 39%, 54% and 17% (mark 30%); the sign is right in 1, 1 and 1 of 1 (mark 100%). That misses.", "Undoped oxides' soft modes at room temperature, in r²SCAN+rVV10, PBEsol and the LDA: 11 values are off by a mean 17%, 27% and 15%, or with signs −14%, −27% and −9% (mark 15%). That misses.", "Undoped oxides' lattice constants at room temperature, in r²SCAN+rVV10, PBEsol and the LDA: 12 values are off by a mean 0.2%, 0.3% and 1.2%, or with signs −0.2%, −0.3% and −1.2% (mark 0.5%). That passes.", "Undoped oxides' optical permittivity, which for the first method is PBEsol's on its structure, in r²SCAN+rVV10, PBEsol and the LDA: 7 values are off by a mean 15%, 16% and 15%, or with signs 15%, 16% and 15% (mark 10%). That misses.", "Undoped oxides' gaps, mostly optical ones, in HSE06, the dielectric-dependent hybrid, r²SCAN+rVV10, PBEsol and the LDA: 18 values are off by a mean 8%, 6%, 29%, 42% and 40%, or with signs −2.6%, 3.0%, −29%, −42% and −40% (mark 10%); 11 changes are off by 38%, 20%, 38%, 48% and 43% of their mean size (mark 50%); the sign is right in 10, 11, 10, 9 and 10 of 11 (mark 80%). That passes.", "A ferroelectric cell's permittivity is that of one frozen domain. So a dopant or strain that makes it more polar can lower it here, and yet raise it at room temperature, by bringing the Curie point nearer. No such permittivity has a check against measurements.", "A finer k-mesh moved a soft mode's force constant by up to 0.1 eV/Å² in rutile, anatase and SrTiO₃, which is about 3% of a permittivity of 100, and 30% of one of 1,000. Equivalent axes can differ by as much. Four cases were repeated whole on finer meshes, which moved their gaps by under 1%.", "In the first 63 repeats in Quantum ESPRESSO, with other potentials, PBEsol's 1/ε differed by a median 3%. Soft crystals differed more: KTaO₃'s permittivity was about 330 here and 2,500 there, and BaO's 109 and 75.", "A doped cell is one arrangement, and not an average over them. So the arrangement, and the cell's shape, can decide the sign of a change, and of a trend with the share.", "The learned potential slightly favours polar forms. Of the first 135 cells that were searched again from another seed, two ended lower, by 1 and 4 meV per formula unit. "], "static_permittivity_along_a_b_c": {"r²SCAN+rVV10": [67.7, 42.4, 23.3], "PBEsol": [75.7, 46.9, 24.6], "LDA": [53.5, 38.3, 22.7]}, "mean_static_permittivity": {"r²SCAN+rVV10": 44.5, "PBEsol": 49.1, "LDA": 38.2}, "optical_permittivity_along_a_b_c": {"PBEsol on the r²SCAN+rVV10 structure": [6.39, 6.01, 5.84], "PBEsol": [6.4, 5.97, 5.84], "LDA": [6.42, 6.03, 5.85]}, "along a (the most polarisable axis in PBEsol)": {"static_permittivity's_numerical_range": {"r²SCAN+rVV10": [65.5, 70.3], "PBEsol": [72.7, 79.3], "LDA": [52.3, 54.8]}, "permittivity_between_fields_of_±1_MV_per_cm": {"r²SCAN+rVV10": 62.7, "PBEsol": 67.3, "LDA": 52.1}, "polarisation_gained_in_each_field_uC_per_cm2": {"r²SCAN+rVV10": [5.46, 5.46], "PBEsol": [5.87, 5.87], "LDA": [4.53, 4.53]}, "energy_stored_in_each_field_J_per_cm3": {"r²SCAN+rVV10": [2.63, 2.63], "PBEsol": [2.76, 2.76], "LDA": [2.23, 2.23]}}, "soft_mode_along_a_b_c_per_cm": {"r²SCAN+rVV10": [83, 255, 313], "PBEsol": [79, 243, 301], "LDA": [132, 258, 320]}, "its_share_of_the_ions'_permittivity": {"r²SCAN+rVV10": [0.18, 0.44, 0.41], "PBEsol": [0.26, 0.46, 0.44], "LDA": [0.29, 0.27, 0.33]}, "the_cell's_lowest_and_highest_optical_vibration_per_cm": {"PBEsol": [46, 880]}, "gap_eV": {"r²SCAN+rVV10": 2.66, "PBEsol": 2.26, "LDA": 2.25, "HSE06": 3.81, "dielectric-dependent hybrid": 3.75}, "dielectric-dependent_hybrid's_share_of_exact_exchange": 0.164, "space_group": {"r²SCAN+rVV10": "Pm, whose arrangement is itself polar", "PBEsol": "Pm, whose arrangement is itself polar", "LDA": "Pm, whose arrangement is itself polar"}, "a_b_c_A": {"r²SCAN+rVV10": [3.781, 3.78, 9.844], "PBEsol": [3.772, 3.784, 9.88], "LDA": [3.744, 3.748, 9.791]}, "angles_deg": {"r²SCAN+rVV10": [89.9, 90.0, 90.0], "PBEsol": [89.9, 90.0, 90.0], "LDA": [89.8, 90.0, 90.0]}, "volume_per_formula_unit_A3": {"r²SCAN+rVV10": 35.18, "PBEsol": 35.25, "LDA": 34.34}, "mean_polar_shift_of_Ti_along_a_b_c_A": {"r²SCAN+rVV10": [0.0, 0.014, 0.025], "PBEsol": [0.0, 0.015, 0.025], "LDA": [0.0, 0.014, 0.025]}, "polarisation_of_the_ions'_shifts_by_formal_charges_uC_per_cm2": {"r²SCAN+rVV10": 4.2, "PBEsol": 4.5, "LDA": 4.3}, "what_explains_them_in_r²SCAN+rVV10": {"by_element": {"Ti": {"mean_bond_A": 1.939, "shortest_bond_A": 1.755, "coordination": 5.8, "largest_shift_A": 0.28, "mean_PBEsol_born_charge_along_a_b_c_e": [6.3, 6.01, 5.45]}, "In": {"mean_bond_A": 2.092, "shortest_bond_A": 2.036, "coordination": 5.2, "largest_shift_A": 0.14, "mean_PBEsol_born_charge_along_a_b_c_e": [3.95, 3.18, 3.8]}, "O": {"largest_shift_A": 0.62, "mean_PBEsol_born_charge_along_a_b_c_e": [-3.1, -2.92, -2.71]}}, "framework's_bonds": {"ideal": 93, "lost": 0, "new": 0}, "cations_on_the_sites_beside_each_anion_vacancy": ["In Ti Ti"], "valence_edge": {"over_the_mean_potential_at_the_oxygen_cores_eV": 122.34, "elements'_shares": {"O": 0.95}}, "conduction_edge": {"over_the_mean_potential_at_the_oxygen_cores_eV": 125.0, "elements'_shares": {"Ti": 0.98}}}, "changes": {"from": "anatase TiO₂, stress-free", "1000 over the mean static permittivity": {"r²SCAN+rVV10": 1.5, "PBEsol": 1.1, "LDA": 3.8, "methods_agree_on_the_sign": "yes"}, "the permittivity between fields of ±1 MV/cm along the most polarisable axis": {"r²SCAN+rVV10": 5.4, "PBEsol": 4.7, "LDA": -1.0, "methods_agree_on_the_sign": "too close to tell"}, "the gap, in eV": {"r²SCAN+rVV10": 0.11, "PBEsol": 0.12, "LDA": 0.14, "HSE06": 0.12, "dielectric-dependent hybrid": 0.25, "methods_agree_on_the_sign": "yes"}}, "r²SCAN+rVV10_structure": {"cell_A": [[7.563, 0.0, 0.0], [0.0, 7.561, 0.01], [0.0, 0.012, 9.844]], "fractional_positions": {"Ti": "0.9989 0.9992 0.0047; 0.9959 0.2483 0.2444; 0.9920 0.5013 0.0067; 0.2500 0.7726 0.4839; 0.9951 0.7483 0.2486; 0.2500 0.4956 0.7780; 0.5011 0.9992 0.0047; 0.7500 0.2520 0.5004; 0.5041 0.2483 0.2444; 0.7500 0.0009 0.7518; 0.5080 0.5013 0.0067; 0.7500 0.7480 0.5024; 0.5049 0.7483 0.2486; 0.7500 0.5019 0.7519", "In": "0.2500 0.2651 0.4918; 0.2500 0.9921 0.7483", "O": "0.0045 0.9977 0.2079; 0.2500 0.2795 0.7012; 0.9876 0.2773 0.4466; 0.2500 0.9957 0.9686; 0.2500 0.9959 0.5320; 0.9990 0.2507 0.0450; 0.2500 0.2591 0.2770; 0.9902 0.9892 0.8024; 0.9854 0.5011 0.2057; 0.2500 0.6900 0.6644; 0.0010 0.7347 0.4527; 0.2500 0.5057 0.9689; 0.9920 0.7497 0.0477; 0.2500 0.7413 0.2883; 0.9963 0.5047 0.8047; 0.4955 0.9977 0.2079; 0.7500 0.2512 0.7047; 0.5124 0.2773 0.4466; 0.7500 0.0060 0.9611; 0.7500 0.0001 0.5455; 0.5010 0.2507 0.0450; 0.7500 0.2331 0.2892; 0.5098 0.9892 0.8024; 0.5146 0.5011 0.2057; 0.7500 0.7495 0.7047; 0.4990 0.7347 0.4527; 0.7500 0.4973 0.9607; 0.7500 0.5033 0.5510; 0.5080 0.7497 0.0477; 0.7500 0.7598 0.2976; 0.5037 0.5047 0.8047"}}, "run_times": ["a search with the learned potential PET-MAD (47 atoms): 198 s on 16 vCPUs (Intel Xeon).", "a search with the learned potential PET-MAD (47 atoms): 335 s on 32 vCPUs (Intel Xeon).", "PBEsol relaxation in VASP, 4 runs (47 atoms): 322 to 521 s each on 32 vCPUs (AMD EPYC).", "PBEsol forces on displaced atoms in VASP, 7 runs (47 atoms): 1,310 to 3,281 s each on 32 vCPUs (AMD EPYC, Intel Xeon).", "r²SCAN+rVV10 relaxation in VASP, 2 runs (47 atoms): 839 to 1,541 s each on 32 vCPUs (AMD EPYC).", "PBEsol permittivity and Born charges by perturbation theory in VASP, 2 runs (47 atoms): 1,678 to 2,597 s each on 32 vCPUs (AMD EPYC, Intel Xeon).", "r²SCAN+rVV10 forces on displaced atoms in VASP, 4 runs (47 atoms): 1,554 to 2,114 s each on 32 vCPUs (AMD EPYC, Intel Xeon).", "r²SCAN+rVV10 relaxation under constant forces in VASP, 2 runs (47 atoms): 634 to 1,414 s each on 32 vCPUs (AMD EPYC).", "r²SCAN+rVV10 levels on a fine mesh in VASP (47 atoms): 1,139 s on 32 vCPUs (AMD EPYC).", "PBEsol relaxation under constant forces in VASP (47 atoms): 582 s on 32 vCPUs (AMD EPYC).", "PBEsol levels on a fine mesh in VASP, 2 runs (47 atoms): 1,160 to 1,214 s each on 32 vCPUs (AMD EPYC).", "LDA relaxation in VASP (47 atoms): 433 s on 32 vCPUs (AMD EPYC).", "LDA forces on displaced atoms in VASP, 3 runs (47 atoms): 326 to 2,322 s each on 32 vCPUs (AMD EPYC).", "LDA permittivity and Born charges by perturbation theory in VASP (47 atoms): 1,583 s on 32 vCPUs (AMD EPYC).", "LDA relaxation under constant forces in VASP (47 atoms): 387 s on 32 vCPUs (AMD EPYC).", "LDA levels on a fine mesh in VASP (47 atoms): 1,142 s on 32 vCPUs (AMD EPYC).", "HSE06 single point in VASP (47 atoms): 1,753 s on 32 vCPUs (AMD EPYC).", "dielectric-dependent hybrid single point in VASP (47 atoms): 1,971 s on 32 vCPUs (AMD EPYC)."]}